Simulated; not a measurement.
{"formula": "Sr2GaRhO5", "space_group": "Cmc2_1", "property": "orbital make-up of the electronic states", "method": {"name": "r²SCAN, with Löwdin's projections of the states", "program": "our DFT code", "known_error": "In our tests on 61 crystals, our DFT code and VASP agreed within 0.05 eV on a centre and 1 point on a share nine times in ten, but another choice of orbitals often changes a share by 10 to 60% of itself, and typically moves a centre by 0.1 eV, or by 0.3 for an early metal's d and 0.7 for a metal's p."}, "notes": ["Our DFT code projects the states on free atoms' orbitals, made orthogonal by Löwdin's method, and our own script averages over energy, so counts and shares are approximate.", "A shell's centre is the mean energy of the middle 80% of its filled states, over all its element's atoms, and its marks are the means around their 10% and 90% points. Its count includes its share of the bonds, so a formally empty shell has one too.", "What a shell has below the lowest energy that is counted, as in the 2s bands of N, O and F, is left out, so its count can be short.", "Energies are from the valence-band top, and states are counted down to −12 eV, or −17 for Ga 4s. A shell may have gaps between its marks, so its centre is a mean and needn't be a level. Weight in a distant band can pull a mark far out, and the centre too.", "The shares of the highest filled and the lowest empty state are means over any states that are degenerate with them. Those within 0.3 eV can differ, since a flatter band nearby can outweigh that state.", "The rest of the states lies in shells that aren't named, such as most elements' outer s, or in no orbital, as between the atoms. Most metals' empty p shells aren't projected on, so their neighbours' counts and shares take in part of that weight.", "The empty d shell of Sr is projected on for the shares, and not for the counts.", "The d shell of Sr is wide enough to take in part of the neighbours' states, so its weight in the filled states can be too high.", "The remaining notes are on the crystal's structure and ground state.", "In our tests on compounds of Rh, Ir, Pd, Pt or Au with oxygen or a halogen, the gap in r²SCAN was typically 30 to 50% narrower than HSE06's, which may itself be too wide."], "structure": {"cell": {"a": 3.309, "b": 13.297, "c": 10.473}, "sites": [["Sr", "4a", 0, 0.1047, 0], ["Sr", "4a", 0, 0.1464, 0.3796], ["Ga", "4a", 0, 0.4719, 0.229], ["Rh", "4a", 0, 0.2128, 0.6626], ["O", "4a", 0, 0.0589, 0.6473], ["O", "4a", 0, 0.2814, 0.0399], ["O", "4a", 0, 0.3177, 0.2811], ["O", "4a", 0, 0.3775, 0.6805], ["O", "4a", 0, 0.4936, 0.8974]], "relaxed_in": "r²SCAN", "starting_structure": "a calculated one from the Alexandria database"}, "values": {"filled_shells": {"Ga 4s": {"electrons_per_atom": 0.5, "centre_eV": -6.79, "lower_mark_eV": -8.2, "upper_mark_eV": -3.7}, "Ga 4p": {"electrons_per_atom": 0.7, "centre_eV": -4.75, "lower_mark_eV": -6.2, "upper_mark_eV": -2.6}, "Rh 4d": {"electrons_per_atom": 7.4, "centre_eV": -2.26, "lower_mark_eV": -5.5, "upper_mark_eV": -0.2}, "O 2p": {"electrons_per_atom": 5.1, "centre_eV": -3.33, "lower_mark_eV": -5.7, "upper_mark_eV": -1.4}}, "shares_within_0.3_eV_of_the_valence_band_top_percent": {"Rh 4d": 58, "O 2p": 38, "Sr 4d": 1, "the rest": 2}, "shares_within_0.3_eV_of_the_conduction_band_bottom_percent": {"Rh 4d": 57, "O 2p": 25, "Sr 4d": 4, "Ga 4p": 2, "Ga 4s": 2, "the rest": 11}, "shares_of_the_highest_filled_state_percent": {"Rh 4d": 53, "O 2p": 42, "Sr 4d": 1, "Ga 4p": 1, "Ga 4s": 1, "the rest": 2}, "shares_of_the_lowest_empty_state_percent": {"Rh 4d": 51, "O 2p": 17, "Ga 4s": 8, "Ga 4p": 4, "Sr 4d": 3, "the rest": 15}}, "ground_state": {"method": "r²SCAN", "program": "our DFT code", "energy_above_hull_meV_per_atom": 46, "magnetic_order": "none"}, "run_times": {"this_property": ["Our DFT code, r²SCAN single point with density of states, 2 runs (18 atoms, 192 k-points, 1,734-point k-mesh for the density of states): 89 s to 1.9 min each on 16 vCPUs (AMD EPYC).", "Of these, the runs added for the analysis of the shells (methods run: r²SCAN) used 31 vCPU-minutes.", "Of these, the runs added for the analysis of the band edges (methods run: r²SCAN) used 24 vCPU-minutes.", "A calculation may also rest on runs that weren't added for it."]}}